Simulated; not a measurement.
{"formula": "NiAl2O4", "space_group": "P4_122", "property": "surface energy and band edges", "of": {"face": "(1 1 0)", "termination": "Al, with 2 O at 0.86 Å beneath it as cut"}, "method": {"name": "r²SCAN+U (U = 2.4 eV on Ni) on a slab, with HSE06 for the band edges that are marked so", "program": "dft", "known_error": "Magnets with a gap are untested, and on ten faces of other crystals ionisation energies were on average 0.8 eV too low in r²SCAN and 0.4 eV off in HSE06, and up to 1.7 and 1.1 too low. No slab in those tests had a U."}, "notes": ["The slab was started in the crystal's magnetic order, and no other was tried at the face.", "The band edges are the crystal's own, and leave out the face's states in the gap.", "The moments are sizes, for each element's outermost atoms, however deep those lie. Each is within a sphere whose radius is about 0.4 of its atom's shortest bond, so a change in that bond at the face changes the value by that alone.", "The cut parts a slightly buckled plane of atoms, and a face that ends in the whole plane can have very different values.", "The cut breaks 12.4 Al–O (1.78 to 1.89 Å) and 6.2 Ni–O (2.06 Å) bonds per nm², for the two new faces together.", "With a U, the d or f electrons at a face may have several states, and no other was sought.", "The slab is bare and stoichiometric. A learned potential (PET-OMat) chose its cut and starting positions, from which r²SCAN+U relaxed it, with its middle held. A reconstruction may have been missed.", "The remaining notes are on the crystal's structure and ground state.", "In our tests on oxides of divalent Mn or Ni, the gap in r²SCAN with a U was mostly too narrow, by up to 1.8 eV.", "r²SCAN+U can choose the wrong magnetic order, or give one to a crystal that really has none."], "caution": "Some of these results are doubtful; see the notes after them.", "structure": {"cell": {"a": 5.699, "c": 7.998}, "sites": [["Ni", "4a", 0, 0.247, 0], ["Al", "4b", 0.5, 0.2457, 0], ["Al", "4c", 0.2551, 0.2551, 0.375], ["O", "8d", 0.0103, 0.2671, 0.7428], ["O", "8d", 0.2662, 0.4915, 0.9883]], "relaxed_in": "r²SCAN+U (U = 2.4 eV on Ni)", "starting_structure": "a calculated one from the Open Quantum Materials Database", "slab": {"atoms": 168, "thickness_A": 24.2, "surface_cell": {"a": 8.0, "b": 8.06, "gamma": 90.0}}}, "values": {"surface_energy_J_per_m2": 1.49, "ionisation_energy_eV": 6.05, "electron_affinity_eV": 1.71, "ionisation_energy_hse06_eV": 6.69, "electron_affinity_hse06_eV": 1.12, "gap_at_face_eV": 3.08, "filled_surface_states_above_valence_top_eV": 0.18, "empty_surface_states_below_conduction_bottom_eV": 1.07, "tensile_surface_stress_averaged_over_directions_N_per_m": 1.4, "outer_atoms_move_out_from_slab_middle_A": {"Al": -1.17}, "moment_within_spheres_of_topmost_atoms_μB": {"Ni": 1.63}, "their_moment_within_spheres_in_the_crystal_μB": {"Ni": 1.68}}, "ground_state": {"method": "r²SCAN+U", "program": "dft", "energy_above_hull_meV_per_atom": 0, "magnetic_order": "antiferromagnetic"}, "notes_on_the_results": {"notes": ["Relaxing forms new Al–O bonds of 1.80 Å in place of severed ones.", "It moves Al atoms by up to 2.0 Å, so the values are of a face that has rearranged, and may no longer end as it was cut.", "Another cut of this face gives 1.51 J/m²."]}, "run_times": {"this_property": ["The learned potential PET-OMat, first guess at the structure, which DFT may not use (56 atoms): 9 s on 4 vCPUs (AMD EPYC).", "The learned potential PET-OMat, screening and relaxations of candidate slabs, 6 runs: from 8 s (at most 96 atoms) to 10 min (at most 200 atoms, 6 faces) on 16 vCPUs, summing to 17 min.", "r²SCAN+U relaxation in a fixed cell, 8 runs (spin-polarised, cell with vacuum): from 1.7 min (112 atoms, 6 k-points, 5 steps) to 5.0 min (168 atoms, 6 k-points, 5 steps) on 16 vCPUs (Intel Xeon), summing to 28 min.", "r²SCAN+U single point, 15 runs (spin-polarised): from 24 s (56 atoms, 3×3×3 k-mesh) to 9.8 min (168 atoms, 9 k-points, cell with vacuum) on 16 vCPUs, summing to 41 min.", "r²SCAN+U single point with band energies, 5 runs (spin-polarised): from 42 s (56 atoms, 3×3×3 k-mesh, bands at 1 k-point) to 12 min (168 atoms, 9 k-points, bands at 20 k-points, cell with vacuum) on 16 vCPUs (Intel Xeon), summing to 41 min.", "HSE06 single point with band energies (56 atoms, 3×3×3 k-mesh, bands at 2 k-points, spin-polarised): 2.4 min on 32 vCPUs (AMD EPYC).", "HSE06 single point, 4 runs (112 atoms, 4 k-points, spin-polarised, cell with vacuum): 6.5 to 14 min each on 16 vCPUs (Intel Xeon), summing to 40 min.", "Together these used 46 vCPU-hours.", "These runs were for 4 cuts of its faces together."]}}